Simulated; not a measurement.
{"formula": "TiV2B4", "space_group": "Immm", "property": "orbital make-up of the electronic states", "method": {"name": "r²SCAN, with Löwdin's projections of the states", "program": "our DFT code", "known_error": "In our tests on 61 crystals, our DFT code and VASP agreed within 0.05 eV on a centre and 1 point on a share nine times in ten, but another choice of orbitals often changes a share by 10 to 60% of itself, and typically moves a centre by 0.1 eV, or by 0.3 for an early metal's d and 0.7 for a metal's p."}, "notes": ["Our DFT code projects the states on free atoms' orbitals, made orthogonal by Löwdin's method, and our own script averages over energy, so counts and shares are approximate.", "A shell's centre is the mean energy of the middle 80% of its filled states, over all its element's atoms, and its marks are the means around their 10% and 90% points. Its count includes its share of the bonds, so a formally empty shell has one too.", "Energies are from the Fermi level, and states are counted down to −17 eV. A shell may have gaps between its marks, so its centre is a mean and needn't be a level. Weight in a distant band can pull a mark far out, and the centre too.", "Densities of states are of both spins, and are converged to about 5%, except beside narrow peaks and in dips. Those at the Fermi level are averaged over about 0.1 eV, so beside a steep edge they take in its tail.", "The rest of the states lies in shells that aren't named, such as most elements' outer s, or in no orbital, as between the atoms. Most metals' empty p shells aren't projected on, so their neighbours' counts and shares take in part of that weight."], "values": {"filled_shells": {"Ti 3d": {"electrons_per_atom": 2.9, "centre_eV": -3.31, "lower_mark_eV": -8.5, "upper_mark_eV": -0.9}, "V 3d": {"electrons_per_atom": 3.9, "centre_eV": -2.54, "lower_mark_eV": -5.8, "upper_mark_eV": -0.7}, "B 2p": {"electrons_per_atom": 2.6, "centre_eV": -4.89, "lower_mark_eV": -9.5, "upper_mark_eV": -2.4}}, "states_at_the_fermi_level_per_eV_per_atom": 0.17, "mean_states_per_eV_per_atom_in_ranges_from_the_fermi_level": {"−1.5 to 0 eV": 0.27, "−0.3 to 0 eV": 0.16, "0 to 0.3 eV": 0.28, "0 to 1.5 eV": 0.46}, "shares_at_the_fermi_level_percent": {"V 3d": 70, "Ti 3d": 16, "B 2p": 12, "the rest": 2}, "states_at_the_fermi_level_per_eV_per_atom_of_its_element": {"Ti 3d": 0.2, "V 3d": 0.42, "B 2p": 0.035}}, "structure": {"cell": {"a": 2.99, "b": 3.097, "c": 13.251}, "sites": [["Ti", "2a", 0, 0, 0], ["V", "4j", 0.5, 0, 0.1882], ["B", "4i", 0, 0, 0.4335], ["B", "4j", 0.5, 0, 0.3623]], "relaxed_in": "r²SCAN", "starting_structure": "a calculated one from the Alexandria database"}, "ground_state": {"method": "r²SCAN", "program": "our DFT code", "energy_above_hull_meV_per_atom": 22, "magnetic_order": "none"}, "notes_on_the_results": {"notes": ["Within 1.5 eV of the Fermi level the density of states, per eV and atom and averaged over about 0.1 eV, is highest (0.77) at the upper end of that range. Within 1.5 eV of the Fermi level it is lowest (0.15) at −0.10 eV."]}, "run_times": {"this_property": ["Our DFT code, r²SCAN single point with density of states (7 atoms, 12×12×12 k-mesh, 22×22×22 k-mesh for the density of states): 18 s on 16 vCPUs (AMD EPYC)."]}}